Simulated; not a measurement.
{"material": "amorphous In₁₄Sb₁₀Te₇₆", "family": "infrared chalcogenide glasses", "design": {"base": "Te", "second": "In", "second_percent": 14, "third": "Sb", "third_percent": 10, "fourth": null, "fourth_percent": 0}, "nominal_atomic_percent": {"In": 14.0, "Sb": 10.0, "Te": 76.0}, "method": "One cell of this glass. A learned potential (a NEP) made a melt of about 100 atoms at 1400 K. The DFT code then cooled it on r²SCAN+rVV10's own forces, from 1200 to 300 K at 14 K/ps under 0.3 GPa, at Γ, with large-core PAW datasets, a cutoff of 300 eV, a smearing of 0.15 eV, steps of 12 fs and a loose convergence of the electrons. It then relaxed the atoms and the volume at 0 K, with its usual datasets. One cell's values scatter about the glass's. The load was chosen to bring six trial glasses near their measured densities when a learned potential cooled them. So fast a quench leaves more disorder than a real glass has, and the composition may really crystallise or unmix. The DFT code calculated the cells in r²SCAN+rVV10 at Γ, without spin. A cell counts as relaxed if no force is over 0.15 eV/Å. A learned potential proposes how the ions follow a strain or a field, and directions in which it slides are pinned. That can leave one cell's modulus a fifth too high. The moduli are Voigt's averages, an upper bound. Neighbours are counted within 0.4 Å of the sum of their covalent radii but not across four-membered rings, and their means are over the atoms. The mean bond length averages each kind of bond's median. The formation energy is from the elements' crystals, in the same build and at the same cutoff but on their own k-meshes, with no correction. The electrons' responses are plain r²SCAN's. ε∞ and the Born charges are by perturbation theory, on a shifted 2×2×2 mesh. The spectrum is the DFT code's, of independent electrons on a 2×2×2 mesh, with the empty bands raised by HSE06's shift. Tauc's line is fitted where α is 100,000 to 400,000 per cm. The index is at 1550 nm, from that spectrum alone. The index leaves out the defects' absorption, below the Tauc gap or under 0.25 eV in r²SCAN. From that cut up to the foot of the range of Tauc's fit, or to 0.2 eV above the cut if that is higher, ε₂ is capped by a curve of Tauc's form, (1 − cut/E)², which is scaled to meet the spectrum there, so that ε₂ falls to zero with no step. That shape is a choice. The cut, and the share of ε₂ that the cap keeps, are the whole glass's. A nearly gapless cell's index can be a fifth from the others'. In plain r²SCAN this cell's gap is 0.64 eV at Γ, but 0.52 eV on the spectrum's mesh, so a gap at Γ overstates its band gap.", "check_against_measurements": "None of these values has been checked against measurements.", "atoms_in_the_cell": {"In": 14, "Sb": 10, "Te": 76}, "density_g_per_cm3": 5.683, "youngs_modulus_gpa": null, "mean_coordination": 2.76, "mean_bond_length_angstrom": 2.843, "formation_energy_ev_per_atom": -0.069, "static_dielectric_constant": 37.117, "refractive_index": 4.148, "tauc_gap_ev": 0.744, "bulk_modulus_gpa": null, "shear_modulus_gpa": null, "electronic_dielectric_constant": 15.234, "hse06_gap_between_levels_at_gamma_ev": 0.954, "failures": [], "structure_relaxed_by_dft": {"cubic_cell_side_angstrom": 15.41, "positions_angstrom": {"In": [[4.225, 15.405, 0.672], [13.864, 5.293, 6.353], [0.936, 13.16, 2.095], [2.374, 8.904, 12.558], [10.223, 13.474, 11.625], [5.809, 12.553, 12.511], [4.892, 0.133, 9.555], [2.476, 4.23, 2.106], [14.803, 0.917, 15.314], [2.541, 9.694, 0.76], [6.09, 12.007, 1.191], [10.584, 5.536, 8.877], [11.905, 4.239, 2.98], [8.317, 2.747, 10.01]], "Sb": [[5.169, 4.332, 12.427], [9.787, 5.173, 14.571], [2.385, 11.957, 9.48], [6.281, 12.084, 7.709], [10.606, 9.122, 12.347], [1.24, 0.353, 7.478], [14.842, 1.748, 3.86], [9.192, 0.395, 6.912], [3.821, 1.137, 4.594], [13.099, 12.498, 14.92]], "Te": [[12.237, 11.416, 12.17], [7.385, 14.531, 3.488], [7.654, 0.04, 9.913], [10.281, 0.134, 13.531], [6.331, 4.858, 9.83], [1.374, 7.543, 14.78], [3.732, 5.224, 6.405], [8.548, 8.355, 5.875], [8.952, 6.343, 2.194], [13.471, 13.135, 2.591], [3.568, 13.856, 11.443], [4.928, 2.33, 2.263], [8.108, 11.718, 11.152], [14.955, 8.067, 9.561], [11.691, 7.194, 6.789], [3.559, 2.628, 9.502], [6.07, 4.503, 5.2], [5.06, 10.965, 5.43], [0.511, 9.836, 7.523], [2.342, 3.811, 14.549], [9.767, 0.617, 4.035], [12.882, 0.562, 2.045], [14.122, 10.244, 3.444], [0.221, 13.95, 9.388], [3.549, 7.751, 8.726], [8.615, 13.02, 6.155], [2.874, 1.194, 13.755], [15.217, 5.132, 8.8], [6.115, 5.12, 0.724], [2.659, 9.002, 3.439], [6.866, 2.119, 13.038], [5.389, 9.431, 0.358], [4.26, 13.416, 2.818], [0.827, 10.98, 11.598], [4.162, 6.458, 2.484], [14.403, 14.496, 13.326], [9.262, 9.307, 14.84], [1.638, 12.061, 15.083], [5.982, 1.952, 6.262], [11.33, 10.061, 1.025], [5.824, 8.339, 5.786], [12.404, 4.482, 10.737], [8.432, 12.049, 2.7], [6.521, 14.077, 14.742], [11.664, 0.014, 10.201], [5.167, 9.731, 12.904], [2.715, 6.548, 11.077], [10.408, 11.742, 7.91], [8.329, 6.765, 10.291], [1.447, 0.518, 1.862], [8.754, 9.506, 8.425], [12.602, 2.932, 5.452], [11.407, 6.96, 3.454], [12.537, 7.255, 13.366], [0.07, 6.556, 4.532], [6.776, 6.314, 13.677], [4.897, 9.956, 9.736], [14.7, 3.692, 14.722], [1.16, 11.288, 4.301], [9.335, 3.462, 7.48], [12.119, 10.852, 5.592], [13.698, 8.7, 15.4], [10.22, 3.398, 12.088], [11.86, 15.029, 7.493], [8.154, 2.886, 0.049], [11.854, 3.409, 0.214], [2.053, 3.38, 5.079], [9.024, 3.556, 3.188], [14.87, 2.182, 8.856], [14.093, 11.89, 7.415], [1.329, 1.968, 11.009], [10.634, 13.807, 0.182], [15.028, 14.785, 5.406], [12.282, 8.605, 9.245], [4.324, 14.1, 7.177], [15.069, 5.063, 2.168]]}}, "notes_on_the_results": {"why_null": "Values of youngs_modulus_gpa, bulk_modulus_gpa and shear_modulus_gpa that aren't known to be sound are left out."}, "run_times": ["melt and quench on a learned NEP in LAMMPS, and an anneal on PET-MAD-S 1.6, of which only 4 hot melts are used here, 6 runs (100 atoms): 1,204 to 1,261 s each on 4 vCPUs (AMD EPYC).", "r²SCAN+rVV10 dynamics in the DFT code, for one of a quench's four stages, 16 runs (100 atoms): 165 to 247 s each on one H100.", "r²SCAN+rVV10 relaxation, 4 runs (100 atoms): 68 to 172 s each on 8 vCPUs (AMD EPYC).", "r²SCAN optical spectrum and HSE06 levels in the DFT code, 4 runs (100 atoms): 156 to 305 s each on 16 vCPUs (AMD EPYC, Intel Xeon).", "r²SCAN+rVV10 elastic constants in the DFT code, with the ions' moves proposed by the learned potential PET-MAD-S 1.6, 4 runs (100 atoms): 191 to 311 s each on 16 vCPUs (AMD EPYC).", "r²SCAN response to a field in the DFT code, 4 runs (100 atoms): 26 to 39 s each on one H100.", "r²SCAN+rVV10 force constants in the DFT code, along moves proposed by the learned potential PET-MAD-S 1.6, 4 runs (100 atoms): 116 to 214 s each on 16 vCPUs (AMD EPYC, Intel Xeon)."]}